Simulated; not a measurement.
{"formula": "Tl2CuCoF6", "space_group": "I4/mmm", "property": "orbital make-up of the electronic states", "method": {"name": "r²SCAN+U (U = 2.3 eV on Co), with Löwdin's projections of the states", "program": "our DFT code", "known_error": "In our tests on eleven compounds of Cr to Ni, VASP's U, which acts on other orbitals than our DFT code's, gave the d states 1 to 9 points more of the valence edge, in one made the lowest empty state another band's, and moved the d states' centre up by up to 0.4 eV and the anion's p down by up to 0.6 in the five where those were compared, while another choice of orbitals often changes a share by 10 to 60% of itself."}, "notes": ["Our DFT code projects the states on free atoms' orbitals, made orthogonal by Löwdin's method, and our own script averages over energy, so counts and shares are approximate.", "A shell's centre is the mean energy of the middle 80% of its filled states, over all its element's atoms, and its marks are the means around their 10% and 90% points. Its count includes its share of the bonds, so a formally empty shell has one too.", "What a shell has below the lowest energy that is counted, as in the 2s bands of N, O and F, is left out, so its count can be short.", "Energies are from the valence-band top, and states are counted down to −12 eV, or −17 for Tl 6s. A shell may have gaps between its marks, so its centre is a mean and needn't be a level. Weight in a distant band can pull a mark far out, and the centre too.", "The U lowers the filled states of the shell that it acts on and raises the empty ones, so these figures depend on its size.", "The shares of the highest filled and the lowest empty state are means over any states that are degenerate with them. Those within 0.3 eV can differ, since a flatter band nearby can outweigh that state.", "The rest of the states lies in shells that aren't named, such as most elements' outer s, or in no orbital, as between the atoms. Most metals' empty p shells aren't projected on, so their neighbours' counts and shares take in part of that weight.", "These states are calculated without spin–orbit coupling, which would split Tl 6p.", "The remaining notes are on the crystal's structure and ground state.", "r²SCAN+U can choose the wrong magnetic order, or give one to a crystal that really has none."], "caution": "The crystal's structure or ground state is in some doubt; see the notes after the results.", "structure": {"cell": {"a": 5.919, "c": 8.025}, "sites": [["Tl", "4d", 0, 0.5, 0.25], ["Cu", "2a", 0, 0, 0], ["Co", "2b", 0, 0, 0.5], ["F", "4e", 0, 0, 0.2361], ["F", "8h", 0.2567, 0.2567, 0]], "relaxed_in": "r²SCAN+U (U = 2.3 eV on Co)", "starting_structure": "a calculated one from the Alexandria database"}, "values": {"filled_shells": {"Tl 6s": {"electrons_per_atom": 1.9, "centre_eV": -2.69, "lower_mark_eV": -5.9, "upper_mark_eV": -0.9}, "Tl 6p": {"electrons_per_atom": 0.5, "centre_eV": -4.37, "lower_mark_eV": -5.8, "upper_mark_eV": -2.1}, "Cu 3d": {"electrons_per_atom": 9.2, "centre_eV": -2.43, "lower_mark_eV": -5.3, "upper_mark_eV": -1.0}, "Co 3d": {"electrons_per_atom": 7.1, "centre_eV": -2.91, "lower_mark_eV": -5.9, "upper_mark_eV": -0.8}, "F 2p": {"electrons_per_atom": 5.7, "centre_eV": -4.18, "lower_mark_eV": -6.0, "upper_mark_eV": -2.1}}, "shares_within_0.3_eV_of_the_valence_band_top_percent": {"Cu 3d": 57, "F 2p": 32, "Co 3d": 9, "the rest": 1}, "shares_within_0.3_eV_of_the_conduction_band_bottom_percent": {"Cu 3d": 77, "F 2p": 14, "Tl 6p": 1, "Tl 6s": 1, "Co 3d": 1, "the rest": 7}, "shares_of_the_highest_filled_state_percent": {"Cu 3d": 52, "F 2p": 36, "Co 3d": 11, "the rest": 1}, "shares_of_the_lowest_empty_state_percent": {"Cu 3d": 79, "F 2p": 8, "Tl 6p": 3, "the rest": 11}, "other_spins_edge_below_the_valence_band_top_eV": 0.51, "other_spins_edge_above_the_conduction_band_bottom_eV": 2.77, "top_and_bottom_have_opposite_spins": false}, "ground_state": {"method": "r²SCAN+U", "program": "our DFT code", "energy_above_hull_meV_per_atom": 18, "magnetic_order": "ferrimagnetic"}, "notes_on_the_results": {"notes": ["The remaining notes are on the crystal's structure and ground state.", "The electrons with a U may settle in several states, and this is the lowest that a search found in this cell.", "The crystal has moments on Cu, which has no U, and in our tests on such compounds the gap in r²SCAN+U was typically a third of HSE06's."]}, "run_times": {"this_property": ["Our DFT code, r²SCAN+U single point with density of states (10 atoms, 7×7×7 k-mesh, 13×13×13 k-mesh for the density of states, spin-polarised): 84 s on 16 vCPUs (Intel Xeon)."]}}